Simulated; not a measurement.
{"formula": "MgCd3O4", "space_group": "P-43m", "property": "second-order optical susceptibility", "method": {"name": "r²SCAN perturbation theory to third order, for the electrons at low frequency with the ions held", "program": "The DFT code, with our own scripts for the figures over directions", "known_error": "In our tests on CdTe, ZnGeP₂, GaAs and ZnO, whose gaps in r²SCAN are under 1.5 eV, the largest entries were 1.2, 1.2, 1.35 and 3.2 times those measured with infrared light (ZnO's by Zu et al., arXiv:2304.14532), and a smaller entry was far rougher."}, "notes": ["The response has local fields but no excitons, and keeps r²SCAN's own gap, which is about 0.9 eV on its k-mesh, though a mesh can miss the band edges.", "d is half of χ⁽²⁾, in Voigt's notation with x, y and z along a, b and c. Symmetry, and Kleinman's at low frequency, gives the entries that aren't listed, and all change sign in the inverted crystal.", "A powder's d is Kurtz and Perry's root mean square over orientations, which ignores phase matching. The largest d is a size, without its sign.", "Miller's ratio is the powder's d over the cube of the mean linear susceptibility.", "A direction in square brackets is a lattice vector's.", "The remaining notes are on the crystal's structure and ground state.", "The gap of an oxide of Zn, Cd, In or tetravalent Sn in r²SCAN is often half the real one."], "caution": "The crystal's structure or ground state is in some doubt; see the notes after the results.", "structure": {"cell": {"a": 4.938}, "sites": [["Mg", "1a", 0, 0, 0], ["Cd", "3c", 0, 0.5, 0.5], ["O", "4e", 0.2315, 0.2315, 0.2315]], "relaxed_in": "r²SCAN", "starting_structure": "a calculated one from the Alexandria database"}, "values": {"powder_d_pm_per_V": 26.7, "largest_d_with_pump_and_harmonic_polarised_alike_pm_per_V": 36.4, "light_polarised_for_that_d": "along [111]", "d_pm_per_V": {"d14": -31.6}, "refractive_index": 2.203, "miller_ratio_pm_per_V": 0.467}, "ground_state": {"method": "r²SCAN", "program": "dft", "energy_above_hull_meV_per_atom": 110, "magnetic_order": "none"}, "notes_on_the_results": {"notes": ["The remaining notes are on the crystal's structure and ground state.", "Another structure of this formula, one built by analogy with a form of CaCd₃O₄, in space group Cmmm, lies 49 meV per atom below the crystal."]}, "run_times": {"this_property": ["r²SCAN DFPT Raman tensors and χ⁽²⁾ with their ground state (8 atoms, 5×5×5 k-mesh, 10×10×10 k-mesh for the density and further k-points of its own for the field's response): 1.8 min on 16 vCPUs (AMD EPYC)."]}}